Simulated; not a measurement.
{"material": "amorphous Hf₆₃Al₁₉Zr₁₈ oxide", "family": "amorphous high-κ oxides", "design": {"base": "Hf", "second": "Zr", "second_percent": 18, "third": "Al", "third_percent": 19, "fourth": null, "fourth_percent": 0, "nitrogen": 0}, "nominal_atomic_percent": {"Al": 6.54, "Hf": 21.69, "O": 65.58, "Zr": 6.2}, "method": "The learned potential PET-MAD-S 1.6 cooled 6 melts of about 99 atoms (starting temperature 4200 to 4400 K) at 93 to 97 K/ps, with its pressure corrected to DFT's, to 45% of their starting temperature, and then to 300 K in a few ps. r²SCAN+rVV10 then relaxed each glass's atoms and volume at 0 K. Springs kept the hot anions from pairing. So fast a quench leaves more disorder than a real glass has, and the composition may really crystallise or unmix. VASP then calculated the cells in r²SCAN+rVV10 at one k-point, without spin. A cell counts as relaxed if no force is over 0.15 eV/Å. A learned potential proposes how the ions follow a strain or a field, and directions in which it slides are pinned. That can leave one cell's modulus a fifth too high. The moduli are Voigt's averages, an upper bound. Neighbours are counted within 1.32 times the cation's usual distance to its three nearest anions, and their means are over the cations. The mean bond length averages each kind of bond's median. The formation energy is from the elements' crystals and molecules, whose runs had their own cutoff and k-meshes, with no correction. The electrons' responses are plain r²SCAN's. The spectrum is of independent electrons on a finer mesh, with the empty bands raised by HSE06's shift. Tauc's line is fitted where α is 30,000 to 200,000 per cm, and no gap is given where it ends well below the cells' lowest transitions. The index is at 633 nm, from ε∞ in a finite field, with that spectrum's dispersion.", "check_against_measurements": {"summary": "Against measurements on dense films and bulk glasses of oxides and oxynitrides, this method's mean error, and its root-mean-square error in a change, were: density 1% low and 5% (45 cases); Young's modulus 18% low and 21% (29 cases); index 1% high and 3% (34 cases); dielectric constant κ 3% low and 37% (76 cases); Tauc gap 13% low and 23% (31 cases, and 1 with no value). Over amorphous materials of all sorts, they were 1% high and 2% for 50 bond lengths, and 1% high and 13% for 53 coordination numbers. No formation energy or thermal conductivity was compared.", "properties": {"density": {"bar": "met", "least_change_taken_as_resolved": "12%"}, "Young's modulus": {"bar": "missed, with an error in a change of 21% (23% among films), against a bar of 11% and 64% for predicting no change", "least_change_taken_as_resolved": "26%"}, "refractive index": {"bar": "missed, with an error in a change of 4.1% among films, against a bar of 3.5% and 19% for predicting no change", "least_change_taken_as_resolved": "7%"}, "dielectric constant κ": {"bar": "missed, with an error in a change of 37% (45% among films), against a bar of 15% and 90% for predicting no change", "least_change_taken_as_resolved": "57%"}, "Tauc gap": {"bar": "missed, with an error in a change of 23%, against a bar of 9% and 39% for predicting no change", "least_change_taken_as_resolved": "26%"}, "mean bond length": {"bar": "missed, with an error in a change of 2.7% among films, against a bar of 2% and 22% for predicting no change", "least_change_taken_as_resolved": "4%"}, "mean coordination number": {"bar": "missed, with an error in a change of 13% (15% among films), against a bar of 10% and 69% for predicting no change", "least_change_taken_as_resolved": "17%"}}}, "density_g_per_cm3": {"mean": 7.958, "standard_error": 0.052, "cells": 6}, "youngs_modulus_gpa": {"mean": 148.002, "standard_error": 1.944, "cells": 5}, "refractive_index": {"mean": 2.07, "standard_error": 0.007, "cells": 4}, "static_dielectric_constant": {"mean": 20.108, "standard_error": 0.877, "cells": 4}, "tauc_gap_ev": {"mean": 5.375, "standard_error": 0.025, "cells": 4}, "mean_coordination": {"mean": 6.196, "standard_error": 0.062, "cells": 6}, "mean_bond_length_angstrom": {"mean": 2.073, "standard_error": 0.004, "cells": 6}, "formation_energy_ev_per_atom": {"mean": -3.63, "standard_error": 0.004, "cells": 6}, "reuss_lower_bound_on_youngs_modulus_gpa": 134.097, "neighbours": {"Al": {"O": {"number": 4.684, "median_distance_angstrom": 1.81}}, "Hf": {"O": {"number": 6.543, "median_distance_angstrom": 2.112}}, "O": {"Al": {"number": 0.458, "median_distance_angstrom": 1.81}, "Hf": {"number": 2.17, "median_distance_angstrom": 2.112}, "Zr": {"number": 0.622, "median_distance_angstrom": 2.13}}, "Zr": {"O": {"number": 6.541, "median_distance_angstrom": 2.13}}}, "spectrum": {"note": "Near and below the gap it includes the defect states that so fast a quench leaves.", "photon_energy_ev": [4.4, 4.9, 5.4, 5.9, 6.4, 6.9, 7.4, 7.9, 8.4], "epsilon_2": [0.0, 0.0, 0.043, 0.364, 1.257, 2.447, 3.693, 4.658, 5.085]}, "notes_on_the_results": {"remarks": ["Cell 1 gave no elastic constants. They came out unstable, which this method's noise can cause.", "HSE06's highest filled and lowest empty levels at Γ, which may be a defect's, lie 5.18, 5.58, 5.24, 5.22 eV apart in the cells. It puts the six levels on each side of the gap 1.14 eV further apart, on average, than r²SCAN does.", "Tauc's line is fitted to the cells' mean r²SCAN spectrum of independent electrons, raised by that much, where α is 30,000 to 200,000 cm⁻¹. α first reaches 10,000 cm⁻¹ at 5.55 eV and 100,000 cm⁻¹ at 6.20 eV.", "The cells' own indices are 2.073, 2.086, 2.053, 2.068, and those cells' mean density is 7.977 g/cm³."]}, "run_times": ["melt and quench on the learned potential PET-MAD-S 1.6 (with VASP's single points, to correct its pressure), 6 runs (96 to 101 atoms): 7,478 to 9,270 s each on 4 vCPUs (AMD EPYC).", "r²SCAN+rVV10 relaxation in VASP, 6 runs (96 to 101 atoms): 342 to 1,353 s each on 16 vCPUs (AMD EPYC).", "r²SCAN response to a field in VASP, 4 runs (96 to 101 atoms): 1,187 to 2,734 s each on 16 vCPUs (AMD EPYC, Intel Xeon).", "r²SCAN+rVV10 force constants in VASP, 4 runs (96 to 101 atoms): 494 to 1,132 s each on 16 vCPUs (AMD EPYC).", "r²SCAN+rVV10 elastic constants in VASP, with no result: 1,095 s on 16 vCPUs (Intel Xeon).", "HSE06 levels in VASP, 4 runs (96 to 101 atoms): 276 to 328 s each on 16 vCPUs (AMD EPYC).", "r²SCAN optical spectrum in VASP, 4 runs (96 to 101 atoms): 586 to 698 s each on 16 vCPUs (AMD EPYC, Intel Xeon).", "r²SCAN+rVV10 elastic constants in VASP, 5 runs (96 to 101 atoms): 775 to 1,505 s each on 16 vCPUs (AMD EPYC, Intel Xeon)."]}